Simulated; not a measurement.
{"formula": "NbPd2Zn", "space_group": "P4/mmm", "property": "plasma frequency and Fermi velocity", "method": {"name": "r²SCAN", "program": "The DFT code and BoltzTraP2 26.3.1", "known_error": "In our tests on 28 metals, its plasma frequencies missed the measured ones by 13% in the median and were mostly too high, most of all in the magnets Fe and FeSn, at 1.7 and 2.6 times the measured."}, "notes": ["BoltzTraP2 interpolated the bands from 315 irreducible k-points. The sums over the Fermi surface are at 300 K, without spin–orbit coupling. The plasma frequency is Drude's, unscreened. All electrons are taken to have one mean free path λ, which isn't calculated. Correlations that make electrons heavier are left out."], "structure": {"cell": {"a": 2.842, "c": 7.429}, "sites": [["Nb", "1a", 0, 0, 0], ["Pd", "2h", 0.5, 0.5, 0.2694], ["Zn", "1b", 0, 0, 0.5]], "relaxed_in": "r²SCAN", "starting_structure": "a calculated one from the Open Quantum Materials Database"}, "values": {"plasma_frequency_eV": 5.56, "rms_fermi_velocity_1e5_m_per_s": 6.15, "resistivity_times_mean_free_path_1e-16_ohm_m2": 10.7, "lowest_plasma_frequency_eV": 5.46, "highest_plasma_frequency_eV": 5.6, "resistivity_times_mean_free_path_along_best_axis_1e-16_ohm_m2": 10.1, "resistivity_times_mean_free_path_along_worst_axis_1e-16_ohm_m2": 11.9}, "ground_state": {"method": "r²SCAN", "program": "dft", "energy_above_hull_meV_per_atom": 5, "magnetic_order": "none"}, "notes_on_the_results": {"notes": ["The plasma frequency is 5.60 eV in the ab plane and 5.46 along c, with a root mean square of 5.56. On their own k-mesh, these sums have 0.47 states per eV and atom at the Fermi level.", "The resistivity times λ is 10.1 × 10⁻¹⁶ Ω m² in the ab plane and 11.9 along c, with a harmonic mean of 10.7."]}, "run_times": {"this_property": ["r²SCAN single point with band energies, 3 runs (4 atoms, 726 k-points): from 10 s (bands at 126 k-points) to 14 s (bands at 315 k-points) on 4 vCPUs (AMD EPYC), summing to 37 s.", "BoltzTraP2, band interpolation and Boltzmann transport, 2 runs (4 atoms): 10 s (4 bands, 126 irreducible k-points) and 12 s (5 bands, 315 irreducible k-points) on 4 vCPUs (AMD EPYC).", "Together these used 3.9 vCPU-minutes."]}}